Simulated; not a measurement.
{"formula": "Tl2TeO3", "space_group": "P2_1/c", "property": "point defect", "of": {"defect": "interstitial H"}, "method": {"name": "DD-RSH-CAM supercell at one k-point, with the atoms held where r²SCAN+rVV10 left them after a search in PBEsol, and corrected for its size", "program": "VASP 6.6.1, with our DFT code for the band gap and the permittivities, and pydefect 0.10.1 for the correction", "known_error": "Hydrogen's levels were 0.13 eV from measured ones on average in eight semiconductors, though in wide gaps it came out deep where a shallow state is also seen."}, "notes": ["Charges from +1 to −1 were calculated, in a supercell of 48 atoms whose images lie 9.6 Å apart. There, at one mean-value k-point, away from Γ, VASP relaxed twelve defect structures with PBEsol, and then, with r²SCAN+rVV10, the best at each charge that the defect held. A relaxation stops, often at its first step in the second functional, once it is predicted to gain under 4 meV more in the first or 8 meV in the second, and that gain is counted. One that runs out of steps may have up to 50 meV left. The size correction (after Kumagai and Oba) uses a static permittivity of 17 to 20 by axis.", "VASP then ran DD-RSH-CAM on four of the defect's structures and on the perfect cell, with the atoms held. Those are the states that were stable in r²SCAN or might become so, and the hybrid hasn't tested any other charge. The valence-band top is the perfect cell's highest level, moved by r²SCAN's step from its k-point to the true top, and the gap of 3.5 eV is DD-RSH-CAM's by our DFT code. These values leave out spin–orbit coupling, which narrows the ground state's gap by 0.10 eV. DD-RSH-CAM's share of exact exchange falls from 100% at short range to 18% at long range, which is the inverse of the crystal's electronic permittivity, and is half way between at 0.4 Å.", "Only its likeliest places were calculated, so a lower one may have been missed. Only the nearest neighbours are listed, so longer bonds may be left out.", "In our tests on nine oxides of Zn, Cd or main-group metals, DD-RSH-CAM's gap was always wider than the measured one, by 0.7 eV on average. So this gap may be too wide, and levels may lie nearer one edge or both than is given.", "The remaining notes are on the crystal's structure and ground state.", "The gap in r²SCAN+rVV10 is typically 20 to 30% too narrow, by our tests."], "values": {"host_band_gap_eV": 3.55, "stable_charges": [1, -1], "transition_levels": [{"charges": "+1/-1", "above_valence_band_eV": 3.07, "below_conduction_band_eV": 0.47}]}, "structure": {"cell": {"a": 8.877, "b": 4.824, "c": 11.693, "beta": 109.48}, "sites": [["Tl", "4e", 0.0044, 0.2348, 0.3854], ["Tl", "4e", 0.3079, 0.2305, 0.1884], ["Te", "4e", 0.3339, 0.7494, 0.4291], ["O", "4e", 0.1142, 0.7006, 0.3424], ["O", "4e", 0.3312, 0.1384, 0.4265], ["O", "4e", 0.4078, 0.6956, 0.2976]], "relaxed_in": "r²SCAN+rVV10", "starting_structure": "a calculated one from the Materials Cloud three-dimensional crystals database, as copied in the data set Massive Atomic Diversity"}, "ground_state": {"method": "r²SCAN+rVV10", "program": "our DFT code", "energy_above_hull_meV_per_atom": 0, "magnetic_order": "none"}, "notes_on_the_results": {"notes": ["As the Fermi level rises through the gap, the defect's charge goes from +1 to −1. (+1/−1) lies 3.07 eV above the valence-band top and 0.47 eV below the conduction-band bottom. It takes more than one electron at once (negative U), and there the charge 0 lies 0.43 eV higher by a hydrogen-like estimate.", "Counting from the valence-band top, the study from r²SCAN+rVV10's energies, in HSE06's gap of 3.1 eV, has (+1/−1) at 2.41 eV. That puts (+1/−1) 0.69 eV below HSE06's conduction-band bottom.", "At a charge of +1, it has 1 O at 0.97 Å. At a charge of −1, it has 1 Te at 1.98 Å and 1 Tl at 2.46 Å."]}, "run_times": {"this_property": ["Our DFT code, r²SCAN DFPT permittivity and Born charges with their ground state (24 atoms, 36 k-points, further k-points of its own for the field's response): 2.1 min on 4 vCPUs (Intel Xeon 6975P-C).", "Our DFT code, RPA@r²SCAN dielectric matrix at one q-point with its ground state (24 atoms, 2 k-points, 1,969 empty bands, 150 eV screening cutoff): 1.8 min on 16 vCPUs (AMD EPYC).", "Our DFT code, DD-RSH-CAM single point (24 atoms, 18 k-points): 2.0 min on 16 vCPUs (AMD EPYC).", "Our DFT code, DD-RSH-CAM's screened stand-in single point with band energies (24 atoms, 18 k-points, bands at 2 k-points): 3.2 min on 16 vCPUs (AMD EPYC).", "Our DFT code, r²SCAN single point (24 atoms, 18 k-points): 15 s on 4 vCPUs (AMD EPYC).", "Our DFT code, r²SCAN single point (24 atoms, 96 k-points): 14 s on 16 vCPUs (AMD EPYC).", "Our DFT code, r²SCAN single point with band energies, 4 runs (24 atoms, 18 k-points): from 8 s (bands at 15 k-points) to 21 s (bands at 74 k-points) on 16 vCPUs (AMD EPYC), summing to 54 s.", "Our DFT code, HSE06 single point with band energies (24 atoms, 18 k-points, bands at 2 k-points): 3.0 min on 16 vCPUs (AMD EPYC).", "Our DFT code, r²SCAN single point with band energies (24 atoms, 50 k-points, bands at 4 k-points): 27 s on 4 vCPUs (Intel Xeon Platinum 8175M).", "Our DFT code, r²SCAN DFPT Γ-point phonons, permittivity and Born charges with their ground state (24 atoms, 36 k-points, further k-points of its own for the field's response): 2.1 min on 16 vCPUs (Intel Xeon 6975P-C).", "pydefect, finite-size charge corrections, 17 runs: 2 to 4 s each on 4 vCPUs (AMD EPYC), summing to 46 s.", "Its runs, timed or not, include those on the perfect crystal, and the semilocal search for the defect's structures."]}}